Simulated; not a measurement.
{"formula": "Ti5Ru4Ir", "space_group": "P4/mmm", "property": "Mössbauer parameters", "of": {"nucleus": "99Ru"}, "method": {"name": "r²SCAN", "program": "dft", "known_error": "In our tests its isomer shifts missed 11 measured ones by 0.06 mm/s on average, of a range of 1.9."}, "notes": ["The parameters are for atoms at rest. Velocities are for the γ ray of 89.4 keV. The coupling is eQVzz, for the excited level's tabulated quadrupole moment Q of +231 mb (Stone, IAEA, INDC(NDS)-0833, 2021). A site's number counts its element's sites in the structure's order.", "The hyperfine field rests on the calculated magnetic order, leaves out its orbital and dipolar parts, which can be as large, and isn't given as a value. In our tests on two oxides, with parallel spins, it was 0.9 and 2.9 times the measured one.", "The isomer shift is against Ru metal, from the density at the nucleus by a straight line that is fitted to the measured shifts of 11 sites. Four of those are complex ions, which we calculated in salts of our own choice. We haven't compared this nucleus's calculated couplings with measured ones.", "Spin–orbit coupling is left out, which can move the gradients at and beside Ir. In our tests it moved some heavy elements' by next to nothing, and Bi's in Bi₂Se₃ by over half.", "The gradients are those of the magnetic state, whose order, uneven filling of the orbitals or slight distortion can give a site a gradient or an asymmetry that the structure's symmetry forbids."], "caution": "The crystal's structure or ground state is in some doubt; see the notes after the results.", "structure": {"cell": {"a": 3.075, "c": 15.322}, "sites": [["Ti", "1a", 0, 0, 0], ["Ti", "2g", 0, 0, 0.1986], ["Ti", "2g", 0, 0, 0.3969], ["Ru", "2h", 0.5, 0.5, 0.1], ["Ru", "2h", 0.5, 0.5, 0.3], ["Ir", "1d", 0.5, 0.5, 0.5]], "relaxed_in": "r²SCAN", "starting_structure": "a calculated one from the Alexandria database"}, "values": {"sites": {"Ru1": {"isomer_shift_mm_per_s": 0.03, "quadrupole_coupling_mm_per_s": 0.01, "Vzz_1e21_V_per_m2": 0.179, "asymmetry": 0, "Vzz_axis": "along c", "contact_hyperfine_field_T": null}, "Ru2": {"isomer_shift_mm_per_s": 0.02, "quadrupole_coupling_mm_per_s": 0.09, "Vzz_1e21_V_per_m2": 1.18, "asymmetry": 0, "Vzz_axis": "along c", "contact_hyperfine_field_T": null}}, "mean_isomer_shift_mm_per_s": 0.02}, "ground_state": {"method": "r²SCAN", "program": "dft", "energy_above_hull_meV_per_atom": 15, "magnetic_order": "ferromagnetic", "kind_of_order_is_decided_in_this_method": false}, "notes_on_the_results": {"notes": ["At Ru1 the calculation gives a contact hyperfine field of −0.1 T, counted as positive along the crystal's net spin moment.", "At Ru2 the calculation gives a contact hyperfine field of −0.2 T, counted as positive along the crystal's net spin moment.", "By Löwdin's projections, Ru1's d orbitals hold 7.42 electrons, and dxy + dx²−y² − (dxz + dyz)/2 − dz² is 0.00, with z along the axis of Vzz; Ru2's d orbitals hold 7.42 electrons, and dxy + dx²−y² − (dxz + dyz)/2 − dz² is 0.00, with z along the axis of Vzz. These counts move charge from anions to cations, so they compare only between sites with like neighbours, and to about 0.03 electron. A positive imbalance makes Vzz more positive, but uneven p orbitals, which aren't counted, often outweigh it.", "The remaining notes are on the crystal's structure and ground state.", "The magnetic order is undecided, since the lowest states are too close to rank with confidence. DFT often gives a metal weak moments that the real one lacks, so this one's may not be real.", "The moments vanish in a run with spin–orbit coupling, so the magnetic order that is given may exist only without it."]}, "run_times": {"this_property": ["r²SCAN single point with electric field gradients, 2 runs (10 atoms, spin-polarised): 41 s (1,350 k-points) and 68 s (2,888 k-points) on 16 vCPUs (AMD EPYC).", "r²SCAN single point (10 atoms, 676 k-points, spin-polarised): 23 s on 16 vCPUs (AMD EPYC).", "Together these used 35 vCPU-minutes."]}}